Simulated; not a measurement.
{"formula": "LiNi2P3O10", "space_group": "P2_1/m", "property": "band gap", "method": {"name": "HSE06, without phonons or spin–orbit coupling", "program": "dft", "known_error": "In our tests on 44 magnetic insulators of 3d metals, HSE06 missed the measured gap, mostly an edge of absorption, by 0.7 eV on average, and was usually too wide."}, "notes": ["Excitations within a partly filled d shell can absorb light far below this gap.", "Coordinates of k are in the reciprocal axes of the conventional cell.", "The remaining notes are on the crystal's structure and ground state.", "r²SCAN+U can choose the wrong magnetic order, or give one to a crystal that really has none."], "structure": {"cell": {"a": 4.588, "b": 8.366, "c": 8.923, "beta": 98.01}, "sites": [["Li", "2a", 0, 0, 0], ["Ni", "4f", 0.0357, 0.0694, 0.3366], ["P", "2e", 0.3322, 0.25, 0.8214], ["P", "2e", 0.4632, 0.25, 0.146], ["P", "2e", 0.6016, 0.25, 0.5347], ["O", "2e", 0.2931, 0.25, 0.4458], ["O", "2e", 0.5538, 0.25, 0.9758], ["O", "2e", 0.5681, 0.25, 0.7104], ["O", "2e", 0.7677, 0.25, 0.2398], ["O", "4f", 0.1593, 0.0977, 0.8123], ["O", "4f", 0.2292, 0.5969, 0.4869], ["O", "4f", 0.2886, 0.0982, 0.1602]], "relaxed_in": "r²SCAN+U (U = 2.4 eV on Ni)", "starting_structure": "a measured one from the Crystallography Open Database"}, "values": {"band_gap_eV": 5.65, "gap_type": "indirect, but nearly direct", "valence_top_at": "zone-boundary point k = (0.5, 0, 0)", "conduction_bottom_at": "Γ", "least_direct_gap_eV": 5.68, "least_direct_gap_at": "zone-boundary point k = (0.5, 0, 0)", "sizes_of_the_largest_moments_within_atomic_spheres_μB": {"Ni": 1.75}}, "ground_state": {"method": "r²SCAN+U", "program": "dft", "energy_above_hull_meV_per_atom": 0, "band_gap_eV": 4.38, "magnetic_order": "antiferromagnetic"}, "run_times": {"this_property": ["HSE06 single point with band energies (32 atoms, 16 k-points, bands at 4 k-points, spin-polarised): 79 s on 16 vCPUs (AMD EPYC)."]}}